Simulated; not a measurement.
{"formula": "AlTaO4", "space_group": "C2/m", "property": "core-level shift in X-ray photoemission", "of": {"line": "Al 2p", "reference": "aluminium, in space group 225"}, "method": {"name": "r²SCAN without spin–orbit coupling, with a core electron taken out of one atom in a supercell of 72 atoms, and the valence electrons relaxed (ΔSCF). Our own script subtracts the reference crystal's result", "program": "VASP 6.6.1, with our DFT code and pydefect 0.10.1 for a charged supercell's images", "known_error": "In our tests on 16 lines of oxides with a gap, 11 shifts were 0.4 to 1.5 eV above the measured ones, by 1.1 on average, and the others, which were Ti's and those of the narrow-gap Bi₂O₂Se, were up to 0.8 below them."}, "notes": ["The hole leaves the supercell charged. The screening part includes a correction of +0.59 eV for its periodic images, with the electrons' permittivity of 3.4 to 3.8 that our DFT code gives in r²SCAN.", "Where Al is bonded to oxygen or fluorine, as here, its line is less sure than usual. In our tests on oxides, a second code's shifts differed from VASP's by 0.3 to 0.5 eV.", "Counted from the valence band's top, as the known error's measurements of such crystals are too, a shift tells as much of that top as of the atom's charge. Counted from the Fermi level, as most spectra are, the line would lie higher by up to that top's real distance from the conduction band. The top is r²SCAN's, whose error differs between kinds of state, so a small shift between two crystals with unlike tops may be the functional's.", "A positive shift is a higher binding energy than the reference's. The initial-state part is from the level's depth in the ground state, and the screening part is positive where the hole is screened less well than in the reference. Satellites, vibrations and surfaces are left out.", "The level's depth is from the crystal's own cell, and the screening part from two runs of the supercell with the same settings, with the hole and without. There the hole's atom is a species of its own, and the others may have softer PAW files.", "The reference was calculated at its measured structure.", "The remaining notes are on the crystal's structure and ground state.", "A real form can lie above another if it is made at high pressure or temperature. DFT can also misrank two forms, as r²SCAN puts rutile above anatase, and hcp Co above bcc.", "In a wide-gap oxide of Ti, V, Nb, Ta, Mo or W, the gap in r²SCAN is typically 0 to 15% below the measured edge of absorption, by our tests."], "structure": {"cell": {"a": 12.13, "b": 3.778, "c": 6.457, "beta": 107.69}, "sites": [["Al", "4i", 0.201, 0, 0.3208], ["Ta", "4i", 0.1057, 0, 0.7335], ["O", "4i", 0.0576, 0, 0.3646], ["O", "4i", 0.1414, 0, 0.0261], ["O", "4i", 0.2623, 0, 0.642], ["O", "4i", 0.3585, 0, 0.2975]], "relaxed_in": "r²SCAN", "starting_structure": "a measured one from the Crystallography Open Database"}, "values": {"binding_energy_from_the_valence_band_top_eV": 71.76, "binding_energy_shift_eV": -0.94, "initial_state_part_eV": -3.2, "screening_part_eV": 2.26, "counted_from": "the valence band's top", "reference_counted_from": "the Fermi level"}, "ground_state": {"method": "r²SCAN", "program": "our DFT code", "energy_above_hull_meV_per_atom": 7, "magnetic_order": "none"}, "notes_on_the_results": {"notes": ["The remaining notes are on the crystal's structure and ground state.", "The crystal lies 7 meV per atom above another structure of this formula, a measured one (COD 9004254) in space group Pbcn."]}, "run_times": {"this_property": ["Our DFT code, r²SCAN DFPT permittivity and Born charges with their ground state (12 atoms, 72 k-points, 288-point k-mesh for the field's response in a reduced basis): 2.4 min on 16 vCPUs (Intel Xeon).", "pydefect, image-charge correction: 2 s on 4 vCPUs (Intel Xeon).", "Its runs, timed or not, include those on its reference."]}}